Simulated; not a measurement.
{"formula": "WMo2", "space_group": "Cmcm", "property": "optical response and colour of a metal", "method": {"name": "r²SCAN", "program": "dft", "known_error": "In our tests on 21 metals, its reflectance near 633 nm missed the measured one by 4 percentage points in the median, but by 19 to 28 in copper, TiN and AuAl₂, and in an earlier test by 38 in VN."}, "notes": ["The spectrum is that of independent particles, without local fields or spin–orbit coupling. The free electrons' damping isn't calculated, but taken as 0.1 eV. The transitions between bands are smeared by 0.1 eV, and their lifetimes, which would smooth peaks and dips, are left out.", "A reflectance is a flat surface's at normal incidence, and the colour is that of its mirror reflection in daylight. They and ε are means over polarisations. The film is free-standing and has that mean ε, and the sunlight is AM1.5G. The sphere is far smaller than the wavelength, and a value for a range is a mean over photon energy.", "The lowest plasmon is taken as the first energy at which ε₁ rises through zero with an ε₂ under 2, or under 5 if that zero is sharp. The strongest peak of energy loss can lie far higher. Over 8 eV ε₁ often grazes zero, so the plasmon can be many eV wide, and another zero could have counted. Its energy hasn't been tested against measurement."], "structure": {"cell": {"a": 4.463, "b": 9.471, "c": 4.466}, "sites": [["W", "4c", 0, 0.0836, 0.25], ["Mo", "4c", 0, 0.4168, 0.25], ["Mo", "4c", 0, 0.7503, 0.25]], "relaxed_in": "r²SCAN", "starting_structure": "a calculated one from the Alexandria database"}, "values": {"unscreened_plasma_energy_of_free_electrons_eV": 7.91, "least_unscreened_plasma_energy_over_polarisations_eV": 7.85, "polarisation_of_plasmon_and_onset": "none, as they are those of the mean ε", "lowest_plasmon_eV": 10.93, "interband_onset_eV": null, "reflectance_percent": {"450 nm": 59, "550 nm": 57, "633 nm": 58, "650 nm": 58}, "permittivity_at_633_nm": {"ε1": 3.7, "ε2": 30}, "interband_ε2": {"0.5 eV": 20, "0.75 eV": 22, "1 eV": 21, "1.25 eV": 18, "1.5 eV": 21, "2 eV": 29, "3 eV": 24, "5 eV": 28}, "colour_CIELAB": {"L*": 80, "a*": 1, "b*": 0, "C*": 1}, "sunlight_absorbed_by_an_opaque_piece_percent": 35, "daylight_through_a_10_nm_film_percent": 15, "width_of_hyperbolic_range_eV": 0.0, "absorption_of_a_small_sphere_in_water_um2_per_um3": {"400 to 700 nm": 9.2, "700 to 1350 nm": 4.9}, "mean_interband_ε2_from_800_to_2500_nm": 20}, "ground_state": {"method": "r²SCAN", "program": "dft", "energy_above_hull_meV_per_atom": 9, "magnetic_order": "none"}, "notes_on_the_results": {"notes": ["The free electrons' plasma energy is 7.91 eV (7.9 along a, 8.0 along b and 7.9 along c). The mean ε₁ first rises through zero at 1.49 eV, but with an ε₂ of 23 that is too damped to count as a plasmon. The lowest zero that is sharp, or has little loss, is the plasmon at 10.93 eV.", "Up to 8 eV, the mean ε₂ of the transitions between bands has local peaks of 29 at 2.0 eV and 29 at 4.9 eV. It is already over 1 at 0.3 eV, the lowest energy that is looked at, so no onset is given. A clear window, in which it stays under 1 just above the plasmon, is looked for only where the plasmon lies under 5 eV.", "The absorption of a small sphere of it in water has no strong, clear peak between 0.5 and 5 eV. The sphere's plasmon needs ε₁ near −3.5 and a small ε₂.", "From 3.38 eV to 3.54 eV, ε₁ is negative for one polarisation and positive for another, and that is the widest of several such stretches. But to count as hyperbolic it has to be larger in size than ε₂ in both, and no such range is 0.05 eV wide. Within that stretch it comes nearest at 3.46 eV, where ε is 0.06 + 21i along a, 0.43 + 21i along b and −0.41 + 21i along c."]}, "run_times": {"this_property": ["r²SCAN single point with independent-particle optics (6 atoms, 640 k-points, 320-point k-mesh for the optics, 104 bands, k·p interpolation between the k-points): 2.8 min on 4 vCPUs (Intel Xeon)."]}}